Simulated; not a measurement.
{"formula": "V2NiRh", "space_group": "I4/mmm", "property": "optical response and colour of a metal", "method": {"name": "r²SCAN", "program": "dft", "known_error": "In our tests on 21 metals, its reflectance near 633 nm missed the measured one by 4 percentage points in the median, but by 19 to 28 in copper, TiN and AuAl₂, and in an earlier test by 38 in VN."}, "notes": ["The spectrum is that of independent particles, without local fields or spin–orbit coupling. The free electrons' damping isn't calculated, but taken as 0.1 eV. The transitions between bands are smeared by 0.1 eV, and their lifetimes, which would smooth peaks and dips, are left out.", "A reflectance is a flat surface's at normal incidence, and the colour is that of its mirror reflection in daylight. They and ε are means over polarisations. The film is free-standing and has that mean ε, and the sunlight is AM1.5G. The sphere is far smaller than the wavelength, and a value for a range is a mean over photon energy. The dip is the lowest clear local minimum from 390 to 750 nm, and its place is only rough.", "The lowest plasmon is taken as the first energy at which ε₁ rises through zero with an ε₂ under 2, or under 5 if that zero is sharp. The strongest peak of energy loss can lie far higher. Over 8 eV ε₁ often grazes zero, so the plasmon can be many eV wide, and another zero could have counted. Its energy hasn't been tested against measurement."], "values": {"unscreened_plasma_energy_of_free_electrons_eV": 6.07, "least_unscreened_plasma_energy_over_polarisations_eV": 6.01, "polarisation_of_plasmon_and_onset": "none, as they are those of the mean ε", "lowest_plasmon_eV": 12.0, "interband_onset_eV": null, "reflectance_percent": {"450 nm": 61, "550 nm": 66, "633 nm": 67, "650 nm": 67}, "permittivity_at_633_nm": {"ε1": -7.4, "ε2": 40}, "dip_in_reflectance": {"wavelength_nm": 470, "reflectance_percent": 61}, "interband_ε2": {"0.5 eV": 40, "0.75 eV": 36, "1 eV": 40, "1.25 eV": 45, "1.5 eV": 51, "2 eV": 39, "3 eV": 22, "5 eV": 9.6}, "plasmonic_quality_−ε1/ε2_at_633_nm": 0.18, "colour_CIELAB": {"L*": 85, "a*": 1, "b*": 4, "C*": 4}, "sunlight_absorbed_by_an_opaque_piece_percent": 33, "daylight_through_a_10_nm_film_percent": 12, "width_of_hyperbolic_range_eV": 0.0, "absorption_of_a_small_sphere_in_water_um2_per_um3": {"400 to 700 nm": 9.1, "700 to 1350 nm": 3.1}, "mean_interband_ε2_from_800_to_2500_nm": 41}, "structure": {"cell": {"a": 3.681, "c": 7.381}, "sites": [["V", "4d", 0, 0.5, 0.25], ["Ni", "2a", 0, 0, 0], ["Rh", "2b", 0, 0, 0.5]], "relaxed_in": "r²SCAN", "starting_structure": "a calculated one from the Alexandria database"}, "ground_state": {"method": "r²SCAN", "program": "dft", "energy_above_hull_meV_per_atom": 38, "magnetic_order": "none"}, "notes_on_the_results": {"notes": ["The free electrons' plasma energy is 6.07 eV (6.1 across c and 6.0 along c). The mean ε₁ first rises through zero at 0.95 eV, but with an ε₂ of 42 that is too damped to count as a plasmon. The lowest zero that is sharp, or has little loss, is the plasmon at 12.00 eV.", "Up to 8 eV, the mean ε₂ of the transitions between bands has a local peak of 51 at 1.5 eV. It is already over 1 at 0.3 eV, the lowest energy that is looked at, so no onset is given. A clear window, in which it stays under 1 just above the plasmon, is looked for only where the plasmon lies under 5 eV.", "At 633 nm, depending on the polarisation, it reflects 68% across c and 65% along c, a contrast of 4 points by the unrounded values.", "The absorption of a small sphere of it in water has no strong, clear peak between 0.5 and 5 eV, but rises to 48 μm² per μm³ by 5 eV. The sphere's plasmon needs ε₁ near −3.5 and a small ε₂.", "From 2.60 eV to 3.32 eV, ε₁ is negative for one polarisation and positive for another, and that is the widest of several such stretches. But to count as hyperbolic it has to be larger in size than ε₂ in both, and no such range is 0.05 eV wide. Within that stretch it comes nearest at 3.08 eV, where ε is −13 + 19i across c and 4.5 + 23i along c."]}, "run_times": {"this_property": ["r²SCAN single point with independent-particle optics (4 atoms, 1,152 k-points, 288-point k-mesh for the optics, 69 bands, k·p interpolation between the k-points): 53 s on 4 vCPUs (Intel Xeon)."]}}